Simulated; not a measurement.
{"material": "amorphous Hf₇₀Al₃₀ oxynitride with 32% N", "nominal_atomic_percent": {"Al": 11.56, "Hf": 26.98, "N": 19.67, "O": 41.79}, "how_its_cells_were_made": "The learned potential PET-MAD-S 1.6 cooled 6 melts of about 100 atoms (starting temperature 4000 to 4500 K) at 87 to 99 K/ps, with its pressure corrected to DFT's, to 45% of their starting temperature, and then to 300 K in a few ps. VASP, in r²SCAN+rVV10 without spin, then relaxed each glass's atoms and volume at 0 K. Springs kept the hot anions from pairing. So fast a quench leaves more disorder than a real glass has, and the composition may really crystallise or unmix.", "cell": "Number 5 of 6. One cell's values scatter about the glass's.", "atoms_in_the_cell": {"Al": 11, "Hf": 26, "N": 19, "O": 40}, "structure": {"method": "A learned potential's quench, last relaxed in r²SCAN+rVV10 by our DFT code.", "cubic_cell_side_angstrom": 10.541, "positions_angstrom": {"Al": [[8.72, 0.94, 8.0], [8.63, 6.57, 7.21], [6.58, 2.75, 6.28], [3.05, 6.34, 4.02], [1.24, 5.26, 8.8], [4.66, 5.26, 1.39], [7.41, 6.06, 4.77], [3.16, 1.61, 3.69], [7.68, 8.16, 10.3], [5.22, 3.91, 4.23], [2.18, 9.22, 4.36]], "Hf": [[9.19, 1.13, 3.46], [4.17, 0.5, 6.54], [9.97, 5.7, 0.39], [2.07, 3.17, 0.63], [7.89, 0.43, 0.58], [4.21, 3.13, 8.82], [9.19, 9.37, 5.71], [9.13, 3.39, 5.65], [2.13, 7.81, 0.98], [6.34, 0.37, 3.93], [1.18, 0.27, 1.59], [0.01, 5.13, 3.19], [4.96, 2.09, 1.6], [2.24, 4.27, 5.95], [8.11, 3.95, 9.17], [0.06, 8.47, 9.05], [7.74, 3.77, 2.49], [4.81, 9.88, 9.76], [8.53, 7.87, 2.76], [3.22, 7.5, 7.52], [5.71, 6.26, 9.07], [5.22, 8.09, 2.01], [0.74, 7.16, 5.76], [6.23, 8.73, 7.1], [1.03, 1.19, 5.65], [1.67, 0.43, 8.98]], "N": [[1.38, 5.58, 4.49], [7.86, 5.98, 8.74], [4.91, 2.09, 3.86], [6.29, 8.44, 9.17], [0.74, 4.4, 1.46], [7.34, 1.72, 2.22], [4.17, 3.68, 0.53], [9.42, 3.27, 3.64], [8.22, 9.82, 3.86], [6.76, 4.31, 5.2], [1.27, 9.51, 10.53], [3.93, 8.71, 0.5], [4.3, 9.5, 7.75], [3.63, 6.6, 2.28], [0.87, 6.76, 9.93], [2.92, 1.57, 1.88], [9.87, 7.9, 7.21], [1.67, 5.95, 7.17], [2.78, 7.75, 5.24]], "O": [[8.26, 1.64, 9.58], [0.68, 0.87, 3.55], [6.67, 7.27, 3.48], [1.79, 8.93, 8.05], [0.06, 6.89, 2.09], [10.13, 4.49, 9.15], [9.65, 0.37, 1.59], [10.42, 0.45, 8.02], [8.47, 5.68, 3.23], [3.6, 1.2, 9.4], [3.67, 6.38, 9.14], [5.18, 6.97, 7.14], [9.14, 5.4, 5.94], [3.87, 4.91, 4.65], [5.83, 0.81, 0.23], [9.58, 1.01, 5.58], [7.12, 9.04, 1.27], [8.89, 9.38, 9.87], [0.72, 9.51, 5.41], [0.45, 3.15, 6.36], [2.97, 0.2, 4.79], [7.4, 1.79, 5.05], [8.11, 2.71, 7.37], [1.0, 1.61, 10.5], [8.54, 7.07, 0.8], [2.21, 2.63, 4.71], [7.88, 10.12, 7.19], [5.65, 10.03, 5.58], [1.86, 9.09, 2.63], [7.5, 7.43, 6.04], [6.01, 4.11, 9.0], [3.79, 3.89, 7.09], [9.67, 7.68, 4.46], [2.36, 1.17, 7.16], [5.77, 6.39, 0.59], [2.24, 3.83, 9.24], [5.41, 1.9, 7.3], [5.72, 4.28, 2.52], [8.32, 4.2, 0.64], [5.04, 9.86, 2.87]]}}, "density": {"method": "The volume that VASP's r²SCAN+rVV10 gave after the learned potential's quench.", "known_error": "It was 4% from the measured density (root mean square) in 45 oxide glasses and dense films.", "g_per_cm3": 8.28}, "thermal_conductivity": {"method": "Calculated by the harmonic theory of Allen and Feldman, in r²SCAN+rVV10 without spin, by our plane-wave PAW DFT code. That relaxed the cell's atoms again at its volume, to 0.003 eV/Å, and found its force constants by perturbation theory, at 500 eV and Γ. They were interpolated to 4×4×4 wavevectors, with the long-ranged forces of the Born charges. A mode's diffusivity sums its couplings to the others by the heat flux, and we gave that sum's delta function a Gaussian's standard deviation of 1.3 meV, which is four spacings of the lower half of the modes. The modes have Bose–Einstein statistics, and the structure is frozen at every temperature. Anharmonicity, the long free paths of sound waves, any electrons' heat and a film's interfaces are left out.", "known_error": "It usually reads low, and it failed its check on films. For about 55 bulk oxide glasses at room temperature, it gave a median 0.8 of the measured value, and 0.65 to 1.1 for eight in ten. About a quarter of those were measured as diffusivities, which we multiplied by our own heat capacities. For 19 oxide and nitride films the median was 0.8 too, but that range was 0.5 to 1.6, and it predicted the changes between one laboratory's films no better than assuming none. In–Zn and In–Ga–Zn oxides read 0.45 to 0.75, and no oxide of Hf or Zr could be checked. Other temperatures are nearly unchecked, and the cold values can be much lower still, as Si₃N₄'s was at 100 K.", "at_300_k_w_per_m_k": 0.787, "along_x_y_and_z_at_300_k_w_per_m_k": [0.806, 0.744, 0.811], "by_temperature_w_per_m_k": {"100 K": 0.366, "150 K": 0.512, "200 K": 0.63, "250 K": 0.72, "300 K": 0.787, "400 K": 0.874, "500 K": 0.924, "600 K": 0.954}}, "dielectric_response": {"method": "Perturbation theory in r²SCAN+rVV10 by our DFT code, on a shifted 2×2×2 mesh, with the ions' part from the harmonic modes at Γ. One soft mode can dominate that part in a cell.", "known_error": "These weren't themselves checked against measurements. In 356 oxide cells both constants were a median 2% above those of a method in VASP, whose static constant erred by about 25% against measured oxides. That one was 1.6 to 1.8 times too high for five of nine films with much La or Zr, and only 0.4 to 0.6 of the four highest measured constants, those of Nb₂O₅, SrTa₂O₆, LaLuO₃ and a bismuth borate.", "electronic_dielectric_constant": 4.87, "static_dielectric_constant": 19.9, "mean_born_charges_e": {"Al": 2.9, "Hf": 4.8, "N": -2.99, "O": -2.5}}, "run_times": ["r²SCAN+rVV10 relaxation, perturbation theory with a field and Allen–Feldman sums in our DFT code (96 atoms): 745 s on 16 vCPUs (AMD EPYC)."]}